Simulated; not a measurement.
{"formula": "RbAgCdSe2", "space_group": "Cmme", "property": "effective masses", "method": {"name": "r²SCAN+rVV10 without spin–orbit coupling or phonons, as the bare bands' conductivity masses, averaged over each edge's carriers at 300 K", "program": "The DFT code and BoltzTraP2 26.3.1", "known_error": "In our tests against HSE06 with spin–orbit coupling, r²SCAN's mean masses were 8% off for the electrons of 12 semiconductors and 13% off for the holes of nine, which were mostly too light."}, "notes": ["A carrier's mass is the harmonic mean over directions.", "The distance to the next band is the least at one k-point, among the states within 0.1 eV of the edge.", "Coordinates of k are in the reciprocal axes of the conventional cell.", "The remaining notes are on the crystal's structure and ground state.", "r²SCAN+rVV10 puts Cu's and Ag's filled d levels too high, so such a compound's gap is typically 0.6 to 1.1 eV too narrow, and can close."], "structure": {"cell": {"a": 6.336, "b": 14.398, "c": 6.259}, "sites": [["Rb", "4g", 0, 0.25, 0.2348], ["Ag", "4c", 0, 0, 0], ["Cd", "4b", 0.25, 0, 0.5], ["Se", "8m", 0, 0.1195, 0.7166]], "relaxed_in": "r²SCAN+rVV10", "starting_structure": "a calculated one, made by putting other elements into a structure from the Materials Project or the Crystallography Open Database and relaxing it with the learned potential PET-OMat"}, "values": {"electron_mass_mₑ": 0.27, "electron_masses_by_direction_mₑ": {"along b": 0.19, "along a": 0.33, "along c": 0.37}, "electron_density_of_states_mass_mₑ": 0.28, "effective_density_of_conduction_states_at_300_K_per_cm3": 3.7e+18, "conduction_bottom_at": "Γ", "distance_to_the_next_conduction_band_eV": 0.78, "hole_mass_mₑ": 0.83, "hole_masses_by_direction_mₑ": {"along b": 0.41, "along a": 1.3, "along c": 2.2}, "hole_density_of_states_mass_mₑ": 0.99, "effective_density_of_valence_states_at_300_K_per_cm3": 2.5e+19, "valence_top_at": "zone-boundary point k = (0, 0, 0.5)", "distance_to_the_next_valence_band_eV": 0.34}, "ground_state": {"method": "r²SCAN+rVV10", "program": "dft", "energy_above_hull_meV_per_atom": 22, "magnetic_order": "none"}, "run_times": {"this_property": ["r²SCAN+rVV10 single point with band energies (10 atoms, 36 k-points, bands at 42 k-points): 38 s on 4 vCPUs (Intel Xeon).", "r²SCAN+rVV10 single point with band energies, 5 runs (10 atoms, 36 k-points): from 12 s (bands at 223 k-points) to 26 s (bands at 177 k-points) on 16 vCPUs, summing to 91 s.", "BoltzTraP2, band interpolation and Boltzmann transport (10 atoms, 3 bands, 576 irreducible k-points): 13 s on 4 vCPUs (Intel Xeon).", "Together these used 28 vCPU-minutes."]}}